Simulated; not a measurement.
{"formula": "CdIn2Se4", "space_group": "P-42m", "property": "piezoelectric response", "method": {"name": "r²SCAN+rVV10, from the Berry phases and stresses of strained cells, the Born charges and the vibrations at Γ, at 0 K, with the response to a field in r²SCAN", "program": "dft", "known_error": "In our tests of r²SCAN on three crystals like wurtzite, d₃₃ was 2 to 20% from the measured one, and a soft crystal's coefficients, or those whose electrons' and atoms' parts largely cancel, can be much further off."}, "notes": ["The coefficients are the independent ones of one domain, in Voigt's notation, with x along a and y in the plane of a and b. e is for a held strain, and d for a free crystal. Both change sign in the inverted crystal.", "The remaining notes are on the crystal's structure and ground state.", "The gap in r²SCAN+rVV10 is typically 20 to 30% too narrow, by our tests."], "structure": {"cell": {"a": 5.797, "c": 5.953}, "sites": [["Cd", "1a", 0, 0, 0], ["In", "2f", 0.5, 0, 0.5], ["Se", "4n", 0.2747, 0.2747, 0.2323]], "relaxed_in": "r²SCAN+rVV10", "starting_structure": "a calculated one from the Materials Project"}, "values": {"largest_longitudinal_e_C_per_m2": 0.31, "largest_longitudinal_d_pC_per_N": 6.2, "largest_shear_d_pC_per_N": 11.5, "size_of_hydrostatic_d_pC_per_N": 0.0, "largest_longitudinal_g_mV_m_per_N": 65.7, "largest_thickness_coupling_k2_percent": 1.5, "largest_shear_thickness_coupling_k2_percent": 3.1, "largest_clamped_film_e31f_C_per_m2": 0.28, "largest_harvesting_figure_GPa": 0.9, "e_C_per_m2": {"e14": 0.26, "e36": 0.28}, "d_pC_per_N": {"d14": 11.5, "d36": 9.3}, "elastic_constants_GPa": {"C11": 51.7, "C12": 36.5, "C13": 28.1, "C33": 46.6, "C44": 22.9, "C66": 30.5}}, "ground_state": {"method": "r²SCAN+rVV10", "program": "dft", "energy_above_hull_meV_per_atom": 0, "magnetic_order": "none"}, "notes_on_the_results": {"notes": ["The longitudinal e is largest in size along (x, y, z) = (0.58, 0.58, 0.58), at +0.31 C/m². Of that, −0.62 comes from the electrons with the atoms held, and +0.93 from the atoms' shifts, to which the vibration at 183 cm⁻¹ (67% Se and 31% In, by kinetic energy) gives +0.48.", "A plate's most nearly longitudinal thickness vibration has a coupling k² of up to 1.5%, with the plate's normal along (x, y, z) = (0.55, 0.55, 0.63). Along it, the static permittivity with the cell held is 10.3, and the stiffness against stretching is 70 GPa. A shear thickness vibration's k² is up to 3.1%, with the normal along the lattice's [110]. Its motion is along (x, y, z) = (0.00, 0.00, 1.00), with an e of 0.26 C/m² in size and a stiffness at zero field of 22.9 GPa. The static permittivity along that normal is 10.4.", "In a film that its substrate holds in the plane, the transverse coefficient e₃₁,f, which is the charge on its faces for a stretch in the plane, is up to 0.28 C/m² in size, with the film's normal along c. With that normal, e₃₁,f is −0.28 C/m² for a stretch along (x, y, z) = (0.71, −0.71, 0.00), against +0.28 for one across that. Of the −0.28, +0.48 comes from the electrons with the atoms held, and −0.76 from the atoms' shifts, to which the vibration at 215 cm⁻¹ (61% In and 39% Se, by kinetic energy) gives −0.40. The harvesting figure e₃₁,f²/ε is up to 0.90 GPa, with the normal along c, where the film's relative permittivity is 10.1.", "In size, the largest longitudinal d is 6.2 pC/N, along (x, y, z) = (0.58, 0.58, 0.58). The largest voltage coefficient g of a plate with electrodes on its faces, which is d over the free crystal's permittivity, both along its normal, is 65.7 mV m/N, along (x, y, z) = (0.58, 0.58, 0.58). The largest shear coefficient of any cut is 11.5 pC/N in size, with the field along a, and the shear in the plane normal to the field. The crystal isn't polar, so an equal pressure on all sides gives no polarisation."]}, "run_times": {"this_property": ["r²SCAN+rVV10 finite-difference Γ-point phonons with their ground state (7 atoms, 108 k-points): 41 s on 16 vCPUs (Intel Xeon).", "r²SCAN DFPT permittivity and Born charges with their ground state (7 atoms, 108 k-points, further k-points of its own for the field's response): 23 s on 16 vCPUs (AMD EPYC).", "r²SCAN+rVV10 single point with Berry-phase polarisation, 5 runs (7 atoms, 6×6×6 k-mesh): 16 to 83 s each on 4 vCPUs, summing to 3.3 min.", "Together these used 30 vCPU-minutes."]}}